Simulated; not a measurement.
{"formula": "MgZrNi2Sb2", "space_group": "I-42d", "property": "relaxed structure and formation energy", "method": {"name": "r²SCAN", "program": "dft", "known_error": "On compounds other than oxides and halides in our tests, it missed measured formation enthalpies by 0.06 eV per atom and volumes by 1.6% on average. Its competing phases and elements may have used one too. Put on one zero, their energies agreed within 0.13 meV per atom in nine of ten, but about one magnetic run in fifty ended in another state."}, "notes": ["A learned potential took the relaxation's first steps, and DFT finished it. No distortion of lower symmetry was looked for, except any that an order of spins or orbitals brings, so the crystal may be unstable against one.", "The values with spin–orbit coupling rest on a further run, with no atom moved. All the others leave it out.", "The hull is built from a list of measured and predicted phases of these elements, in the same method. Most of those were relaxed by a learned potential and then loosely by DFT, which in a few left the potential's cell as it was.", "In our tests the cohesive energies of 22 transition metals missed by 0.4 eV per atom on average, and a compound carries its elements' errors in proportion."], "caution": "Some of these results are doubtful; see the notes after them.", "structure": {"cell": {"a": 6.079, "c": 12.156}, "sites": [["Mg", "4a", 0, 0, 0], ["Zr", "4b", 0, 0, 0.5], ["Ni", "8d", 0.261, 0.25, 0.125], ["Sb", "8c", 0, 0, 0.2457]], "relaxed_in": "r²SCAN", "before_relaxation": {"source": "a calculated one from the Open Quantum Materials Database", "space_group": "I-42d", "cell": {"a": 6.122, "c": 12.246}, "sites": [["Mg", "4a", 0, 0, 0], ["Zr", "4b", 0, 0, 0.5], ["Ni", "8d", 0.2587, 0.25, 0.125], ["Sb", "8c", 0, 0, 0.2458]]}}, "values": {"formation_energy_eV_per_atom": -0.691, "energy_above_hull_meV_per_atom": 0, "cohesive_energy_eV_per_atom": 4.32, "band_gap_eV": 0.35, "gap_is_direct": true, "least_direct_gap_eV": 0.35, "density_g_per_cm3": 7.05, "volume_Å3_per_atom": 18.72, "magnetic_order": "none", "formation_energy_with_spin_orbit_eV_per_atom": -0.688, "band_gap_with_spin_orbit_eV": 0.34, "least_direct_gap_with_spin_orbit_eV": 0.34, "dimensions_of_bonding": 3, "is_polar": false, "nearest_neighbours_Å": {"Zr–Ni": 2.59, "Ni–Sb": 2.63, "Mg–Ni": 2.67}, "neighbours": {"Mg": "4 Ni at 2.67 Å and 6 Sb (2 at 2.99 and 4 at 3.04 Å)", "Zr": "4 Ni at 2.59 Å and 6 Sb (4 at 3.04 and 2 at 3.09 Å)", "Ni": "2 Zr at 2.59 Å, 4 Sb (2 at 2.63 and 2 at 2.64 Å) and 2 Mg at 2.67 Å", "Sb": "4 Ni (2 at 2.63 and 2 at 2.64 Å), 3 Mg (1 at 2.99 and 2 at 3.04 Å) and 3 Zr (2 at 3.04 and 1 at 3.09 Å)"}, "lowest_mixture_of_other_formulas": [{"formula": "Zr3Ni4Sb4", "space_group": "I-42m", "share_of_atoms": 0.564, "formation_energy_eV_per_atom": -0.731, "structure_is_from": "OQMD"}, {"formula": "MgNiSb", "space_group": "F-43m", "share_of_atoms": 0.231, "formation_energy_eV_per_atom": -0.439, "structure_is_from": "the Materials Project"}, {"formula": "Mg3Sb2", "space_group": "Ia-3", "share_of_atoms": 0.128, "formation_energy_eV_per_atom": -0.517, "structure_is_from": "the Materials Project"}, {"formula": "MgZrNi4", "space_group": "F-43m", "share_of_atoms": 0.077, "formation_energy_eV_per_atom": -0.383, "structure_is_by_analogy": true}], "energy_above_that_mixture_meV_per_atom": -81}, "notes_on_the_results": {"notes": ["With a gap as narrow as this crystal's, r²SCAN can put the wrong valley lowest, as it does in Ge.", "The formation energy is relative to hcp Mg, ω-Zr (lower in r²SCAN than its usual form), ferromagnetic fcc Ni and rhombohedral Sb.", "The Mg₃Sb₂ in the mixture lies 21 meV per atom below its usual form, which is in space group P-3m1 (COD 1539534).", "Another structure of this formula, one from our own calculations in space group P-4m2, lies 5 meV per atom above the crystal, which counts as a tie, and has nearly the same volume.", "The relaxed crystal is itself among the listed phases, one from OQMD.", "No moments survive from a start with parallel spins.", "The band gap is direct, at Γ.", "Spin–orbit coupling changes the gap little, and narrows the direct gaps little on average, so the bands are taken not to be inverted by it.", "Without spin–orbit coupling, a narrow gap in r²SCAN of a compound of Sb, Te, Hg or Tl can be too wide as well as too narrow."]}, "run_times": {"relaxation_and_ground_state": ["The learned potential PET-OMat, first guess at the structure, which DFT may not use (12 atoms): 11 s on 4 vCPUs (AMD EPYC).", "r²SCAN single point, 6 runs (12 atoms): from 10 s (75 k-points, light settings) to 25 s (75 k-points, spin-polarised) on 4 vCPUs (AMD EPYC), summing to 1.9 min.", "r²SCAN relaxation (12 atoms, 75 k-points, 4 steps): 26 s on 4 vCPUs (AMD EPYC).", "r²SCAN single point with band energies, 2 runs (12 atoms, 5×5×5 k-mesh): 13 s (bands at 3 k-points) and 33 s (bands at 70 k-points) on 4 vCPUs (AMD EPYC).", "r²SCAN+SOC single point with band energies, 2 runs (12 atoms, 75 k-points): 22 s (bands at 11 k-points) and 28 s (with a search for the band edges over many further k-points) on 16 vCPUs (AMD EPYC).", "Together these used 26 vCPU-minutes."]}}